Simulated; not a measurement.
{"formula": "Ca3Ga2Si2", "space_group": "C2/m", "property": "electric field gradients and quadrupole couplings", "method": {"name": "r²SCAN", "program": "dft", "known_error": "In our tests on 74 crystals, 83 quadrupole couplings of various elements lay typically 10% from the measured ones, and within 25% four times in five, though small ones can be far off."}, "notes": ["The gradients are for atoms at rest. Vzz is the tensor's principal value of largest size. A coupling is the size of eQVzz/h, for the isotope's tabulated quadrupole moment Q (Stone, IAEA, INDC(NDS)-0833, 2021). A site's number counts its element's sites in the structure's order."], "caution": "Some of these results are doubtful; see the notes after them.", "structure": {"cell": {"a": 10.944, "b": 4.333, "c": 7.723, "beta": 115.31}, "sites": [["Ca", "2a", 0, 0, 0], ["Ca", "4i", 0.1827, 0, 0.6315], ["Ga", "4i", 0.3093, 0, 0.069], ["Si", "4i", 0.4766, 0, 0.6438]], "relaxed_in": "r²SCAN", "starting_structure": "a calculated one from the Alexandria database"}, "values": {"sites": {"Ca1": {"Vzz_1e21_V_per_m2": -1.66, "asymmetry": 0.98, "isotope": "43Ca", "quadrupole_coupling_size_MHz": 1.64, "highest_NQR_line_MHz": 0.315}, "Ca2": {"Vzz_1e21_V_per_m2": -1.42, "asymmetry": 0.02, "isotope": "43Ca", "quadrupole_coupling_size_MHz": 1.4, "highest_NQR_line_MHz": 0.299}, "Ga": {"Vzz_1e21_V_per_m2": -2.29, "asymmetry": 0.43, "Vzz_axis": "at 16° to its shortest bond (to Si)", "isotope": "69Ga", "quadrupole_coupling_size_MHz": 9.46, "highest_NQR_line_MHz": 4.87}, "Si": {"Vzz_1e21_V_per_m2": 2.86, "asymmetry": 0.03}}}, "ground_state": {"method": "r²SCAN", "program": "dft", "energy_above_hull_meV_per_atom": 60, "magnetic_order": "none"}, "notes_on_the_results": {"notes": ["By Löwdin's projections, Ga's p orbital along the axis of Vzz holds 0.79 electrons, and the two across it 0.86 each on average. These counts move charge from anions to cations, so they compare only between sites with like neighbours, and to about 0.03 electron. In our tests an imbalance of under 0.2 electron followed the gradient poorly.", "At Ca1, Ca2 and Si, a coarser mesh of k-points may change the gradient by up to a quarter, or by 0.04 × 10²¹ V/m² where it is small.", "Where the asymmetry is near 1, Vzz's sign and axis say little.", "The remaining notes are on the crystal's structure and ground state.", "The crystal lies 60 meV per atom above another structure of this formula, one built by analogy in space group Immm."]}, "run_times": {"this_property": ["r²SCAN single point with electric field gradients, 2 runs (7 atoms): 9 s (1,152 k-points) and 13 s (2,700 k-points) on 16 vCPUs (AMD EPYC).", "r²SCAN single point (7 atoms, 525 k-points): 49 s on 4 vCPUs (Intel Xeon).", "Together these used 9.1 vCPU-minutes."]}}